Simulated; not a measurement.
{"formula": "SrAu2Sn", "space_group": "Pnma", "property": "Mössbauer parameters", "of": {"nucleus": "119Sn"}, "method": {"name": "r²SCAN", "program": "dft", "known_error": "In our tests its isomer shifts missed 27 measured ones by 0.12 mm/s on average, and its splittings were typically a quarter off, and too large for tin(II)."}, "notes": ["The parameters are for atoms at rest. Velocities are for the γ ray of 23.87 keV. The splitting has the sign of eQVzz, for the excited level's tabulated quadrupole moment Q of −132 mb (Stone, IAEA, INDC(NDS)-0833, 2021).", "The isomer shift is against CaSnO₃ or SnO₂, from the density at the nucleus by a straight line that is fitted to the measured shifts of 27 sites. How well it ranks similar crystals hasn't been tested.", "Spin–orbit coupling is left out, which can move the gradients at and beside Au and Sn. In our tests it moved some heavy elements' by next to nothing, and Bi's in Bi₂Se₃ by over half."], "values": {"sites": {"Sn": {"isomer_shift_mm_per_s": 1.9, "quadrupole_splitting_mm_per_s": -0.62, "Vzz_1e21_V_per_m2": 7.04, "asymmetry": 0.66, "Vzz_axis": "at 82° to its shortest bond (to Au)"}}}, "structure": {"cell": {"a": 8.398, "b": 7.146, "c": 6.672}, "sites": [["Sr", "4c", 0.0205, 0.25, 0.1637], ["Au", "8d", 0.2023, 0.0532, 0.5642], ["Sn", "4c", 0.3896, 0.25, 0.8464]], "relaxed_in": "r²SCAN", "starting_structure": "a calculated one from the Alexandria database"}, "ground_state": {"method": "r²SCAN", "program": "dft", "energy_above_hull_meV_per_atom": 30, "magnetic_order": "none"}, "notes_on_the_results": {"notes": ["By Löwdin's projections, Sn's valence shell holds 1.48 s and 3.08 p electrons, of which the p orbital along the axis of Vzz holds 1.00 electrons, and the two across it 1.04 each on average. These counts move charge from anions to cations, so they compare only between sites with like neighbours, and to about 0.03 electron. In our tests an imbalance of under 0.2 electron followed the gradient poorly. In a few test crystals an s electron was worth about +3.6 mm/s of shift, and a p electron −0.4."]}, "run_times": {"this_property": ["r²SCAN single point with electric field gradients, 2 runs (16 atoms): 16 s (240 k-points) and 31 s (490 k-points) on 16 vCPUs.", "r²SCAN single point (16 atoms, 240 k-points): 25 s on 16 vCPUs (AMD EPYC).", "Together these used 19 vCPU-minutes."]}}